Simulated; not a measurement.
{"material": "amorphous Sb₄₀Se₃₄Te₂₆", "family": "infrared chalcogenide glasses", "design": {"base": "Se", "second": "Te", "second_percent": 26, "third": "Sb", "third_percent": 40, "fourth": null, "fourth_percent": 0}, "nominal_atomic_percent": {"Sb": 40.0, "Se": 34.0, "Te": 26.0}, "method": "One cell of this glass, which learned potentials quenched from the melt and DFT then relaxed. One cell's values scatter about the glass's. The melts were cooled under a load, which was chosen to bring six trial glasses near their measured densities. So fast a quench leaves more disorder than a real glass has, and the composition may really crystallise or unmix. VASP then calculated the cells in r²SCAN+rVV10 at one k-point, without spin. A cell counts as relaxed if no force is over 0.15 eV/Å. A learned potential proposes how the ions follow a strain or a field, and directions in which it slides are pinned. That can leave one cell's modulus a fifth too high. The moduli are Voigt's averages, an upper bound. Neighbours are counted within 0.4 Å of the sum of their covalent radii but not across four-membered rings, and their means are over the atoms. The mean bond length averages each kind of bond's median. The formation energy is from the elements' crystals and molecules, whose runs had their own cutoff and k-meshes, with no correction. The electrons' responses are plain r²SCAN's. The spectrum is of independent electrons on a finer mesh, with the empty bands raised by HSE06's shift. Tauc's line is fitted where α is 100,000 to 400,000 per cm. The index is at 1550 nm, from that spectrum alone. The index leaves out the defects' absorption, below the Tauc gap or under 0.25 eV in r²SCAN. A nearly gapless cell's index can be a fifth from the others'.", "check_against_measurements": {"summary": "Against measurements on chalcogenide films and glasses, this method's mean error, and its root-mean-square error in a change, were: density 3% low and 4% (32 cases, and 1 with no value); Young's modulus 14% low and 20% (32 cases); index 7% high and 11% (18 cases); dielectric constant κ 4% high and 24% (8 cases, and 2 with no value); Tauc gap 22% low and 29% (27 cases). Over amorphous materials of all sorts, they were 1% high and 2% for 50 bond lengths, and 1% high and 13% for 53 coordination numbers. Between like materials the Tauc gap did no better than predicting no change. There were too few cases to judge dielectric constant κ. No formation energy or thermal conductivity was compared.", "properties": {"density": {"bar": "met", "least_change_taken_as_resolved": "10%"}, "Young's modulus": {"bar": "missed, with an error in a change of 20%, against a bar of 13% and 44% for predicting no change", "least_change_taken_as_resolved": "22%"}, "refractive index": {"bar": "missed, with an error in a change of 11%, against a bar of 3.5% and 22% for predicting no change", "least_change_taken_as_resolved": "13%"}, "mean bond length": {"bar": "missed, with an error in a change of 2.7% among films, against a bar of 2% and 22% for predicting no change", "least_change_taken_as_resolved": "4%"}, "mean coordination number": {"bar": "missed, with an error in a change of 13% (15% among films), against a bar of 10% and 69% for predicting no change", "least_change_taken_as_resolved": "17%"}}, "failed": {"Tauc gap, between like materials": "an error in a change of 29%, against a bar of 9% and 24% for predicting no change"}}, "atoms_in_the_cell": {"Sb": 40, "Se": 34, "Te": 26}, "density_g_per_cm3": 5.511, "youngs_modulus_gpa": 17.65, "mean_coordination": 2.58, "mean_bond_length_angstrom": 2.751, "formation_energy_ev_per_atom": -0.107, "bulk_modulus_gpa": 16.883, "shear_modulus_gpa": 6.657, "failures": [], "structure_from_the_learned_potential": {"cubic_cell_side_angstrom": 14.74, "positions_angstrom": {"Sb": [[13.263, 4.119, 0.724], [10.158, 5.494, 13.02], [6.396, 13.296, 6.791], [3.948, 6.998, 11.163], [8.12, 8.465, 5.479], [9.338, 5.816, 2.268], [9.45, 8.628, 11.562], [14.695, 13.094, 7.398], [9.597, 4.382, 5.42], [11.588, 1.765, 12.214], [14.685, 10.835, 14.53], [1.721, 7.01, 0.407], [12.945, 13.624, 1.075], [2.958, 11.282, 5.057], [6.269, 1.815, 9.563], [3.142, 3.11, 0.71], [10.357, 6.673, 8.699], [7.847, 1.985, 13.045], [5.427, 12.509, 2.54], [1.486, 11.711, 10.655], [6.906, 1.843, 3.356], [11.547, 13.382, 4.741], [0.492, 0.408, 3.838], [13.834, 6.7, 7.906], [4.699, 9.007, 7.704], [4.104, 10.289, 13.956], [0.678, 9.025, 7.305], [2.73, 5.101, 7.799], [10.683, 2.421, 8.33], [12.434, 12.675, 11.571], [5.016, 5.921, 3.666], [7.314, 13.45, 14.067], [14.408, 3.134, 10.006], [10.097, 12.206, 8.024], [2.847, 0.873, 7.233], [12.262, 8.167, 0.859], [3.169, 14.193, 14.136], [0.095, 6.979, 4.16], [6.265, 10.321, 10.485], [9.086, 14.31, 1.51]], "Se": [[5.27, 14.227, 8.997], [8.079, 7.695, 9.539], [0.091, 5.098, 6.111], [0.289, 1.156, 6.411], [11.785, 3.961, 10.247], [11.882, 3.474, 6.202], [14.1, 12.761, 4.015], [12.307, 14.086, 7.282], [7.636, 13.516, 3.585], [8.529, 11.09, 11.528], [3.022, 8.972, 9.688], [2.741, 12.05, 0.804], [9.236, 7.194, 0.049], [8.825, 8.304, 3.0], [10.394, 7.409, 6.191], [3.619, 11.529, 7.556], [10.582, 3.617, 0.052], [12.341, 10.097, 13.659], [10.829, 11.09, 5.768], [3.016, 8.709, 2.012], [5.897, 8.385, 12.277], [12.392, 0.182, 10.271], [11.338, 14.16, 13.705], [9.338, 2.084, 4.088], [6.679, 6.243, 5.641], [1.598, 0.915, 0.836], [8.645, 3.996, 7.863], [5.37, 10.602, 4.414], [7.563, 11.2, 7.749], [0.138, 12.982, 12.608], [5.47, 0.131, 0.605], [14.616, 8.924, 1.858], [13.913, 11.286, 9.33], [13.594, 8.888, 5.42]], "Te": [[3.358, 14.044, 4.425], [1.326, 14.389, 9.529], [10.738, 12.061, 1.971], [4.59, 12.225, 11.89], [1.311, 4.533, 2.313], [11.729, 8.858, 9.962], [6.032, 2.509, 5.983], [5.188, 1.718, 12.159], [8.968, 14.597, 6.97], [8.748, 0.783, 10.62], [1.492, 9.131, 12.806], [4.307, 5.959, 14.428], [12.592, 1.283, 2.504], [5.502, 8.042, 1.849], [12.413, 5.71, 3.07], [2.322, 4.35, 13.073], [14.359, 2.371, 12.775], [7.574, 4.629, 12.202], [2.868, 2.774, 9.455], [6.911, 10.933, 0.539], [0.581, 5.838, 10.194], [3.445, 3.285, 5.38], [6.722, 4.424, 1.913], [13.375, 6.395, 13.712], [2.866, 7.823, 5.813], [5.288, 5.953, 8.882]]}}, "structure_relaxed_by_dft": {"cubic_cell_side_angstrom": 14.852, "positions_angstrom": {"Sb": [[13.276, 4.058, 0.552], [10.371, 5.478, 12.906], [6.453, 13.029, 7.018], [3.804, 6.986, 11.241], [8.273, 8.764, 5.27], [9.584, 5.889, 2.148], [10.163, 9.473, 12.434], [14.809, 12.98, 7.342], [9.75, 4.363, 5.248], [11.561, 1.884, 12.018], [0.265, 11.15, 14.668], [1.875, 6.888, 0.38], [13.212, 13.913, 1.089], [2.988, 11.273, 5.256], [6.922, 1.356, 9.69], [3.003, 2.962, 0.711], [10.086, 7.046, 8.989], [7.248, 2.453, 13.465], [5.399, 12.504, 2.503], [1.654, 11.691, 10.933], [6.68, 1.825, 4.173], [11.626, 13.671, 4.563], [0.581, 0.525, 3.85], [13.735, 6.907, 8.047], [4.908, 9.131, 8.148], [4.125, 10.177, 13.902], [0.465, 9.295, 7.477], [2.635, 5.384, 7.727], [10.848, 2.405, 8.099], [12.053, 12.836, 12.009], [5.108, 5.903, 4.009], [7.202, 13.265, 14.035], [14.521, 3.184, 9.805], [10.609, 12.418, 7.966], [2.691, 0.97, 7.32], [12.539, 8.168, 0.819], [2.934, 14.199, 14.091], [0.511, 7.249, 4.363], [6.634, 10.265, 10.256], [8.988, 14.323, 1.356]], "Se": [[5.503, 14.098, 9.242], [8.102, 8.015, 10.371], [0.035, 5.356, 6.287], [0.242, 1.256, 6.42], [11.653, 3.939, 10.104], [12.067, 3.516, 6.068], [14.178, 13.02, 3.864], [12.506, 14.231, 7.174], [7.716, 13.382, 3.427], [9.558, 11.925, 11.722], [2.798, 8.872, 9.694], [2.644, 12.089, 0.817], [9.544, 7.197, 14.735], [9.437, 8.372, 2.967], [10.418, 8.037, 6.605], [3.764, 11.609, 7.734], [10.662, 3.54, 14.638], [12.329, 10.243, 13.876], [10.862, 11.396, 5.556], [3.315, 8.601, 1.893], [5.67, 8.503, 12.325], [12.018, 14.771, 10.268], [11.486, 14.56, 13.904], [9.258, 1.999, 4.246], [7.051, 6.493, 5.701], [1.336, 0.844, 0.784], [8.772, 3.973, 7.663], [5.361, 10.648, 4.432], [7.849, 10.981, 7.83], [0.401, 13.128, 12.801], [5.403, 14.767, 0.453], [0.11, 8.833, 1.73], [13.761, 11.036, 8.788], [13.862, 9.137, 5.296]], "Te": [[3.311, 14.071, 4.479], [1.121, 14.354, 9.519], [10.939, 12.321, 1.889], [4.351, 12.249, 11.884], [1.341, 4.654, 2.308], [11.972, 8.573, 10.475], [5.996, 3.206, 6.616], [5.028, 2.044, 11.756], [8.903, 14.629, 7.326], [8.66, 0.536, 11.854], [1.316, 9.268, 12.837], [4.407, 5.597, 14.395], [12.638, 1.394, 2.534], [5.686, 7.697, 1.854], [12.391, 5.59, 2.855], [2.208, 4.154, 13.147], [14.445, 2.345, 12.503], [7.809, 4.69, 11.904], [2.598, 2.922, 9.449], [6.756, 10.748, 0.519], [0.441, 5.922, 10.195], [3.375, 3.356, 5.534], [6.397, 3.943, 2.349], [13.522, 6.382, 13.717], [3.002, 7.859, 5.695], [5.31, 6.035, 9.036]]}}, "run_times": ["melt and quench on a learned NEP in LAMMPS, and an anneal on PET-MAD-S 1.6, 6 runs (100 atoms): 726 to 992 s each on 4 vCPUs (AMD EPYC, Intel Xeon).", "r²SCAN+rVV10 relaxation in VASP, 5 runs (100 atoms): 873 to 3,159 s each on 16 vCPUs (AMD EPYC, Intel Xeon).", "r²SCAN response to a field in VASP, with no result, 2 runs: 4,052 to 7,042 s each on 16 vCPUs (AMD EPYC, Intel Xeon).", "r²SCAN+rVV10 elastic constants in VASP, 5 runs (100 atoms): 986 to 1,616 s each on 16 vCPUs (AMD EPYC, Intel Xeon).", "HSE06 levels in VASP, 3 runs (100 atoms): 212 to 294 s each on 16 vCPUs (AMD EPYC, Intel Xeon).", "r²SCAN optical spectrum in VASP, 3 runs (100 atoms): 437 to 560 s each on 16 vCPUs (Intel Xeon).", "r²SCAN response to a field in VASP (100 atoms): 3,354 s on 16 vCPUs (Intel Xeon).", "r²SCAN+rVV10 force constants in VASP (100 atoms): 569 s on 16 vCPUs (Intel Xeon)."]}